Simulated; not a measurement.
{"formula": "AgSbS2", "space_group": "C2/c", "property": "point defect", "of": {"defect": "Sb on S's site", "site": ["S", "8f", 0.1087, 0.3075, 0.4142]}, "method": {"name": "HSE06 supercell at one k-point, with the atoms held where r²SCAN left them after a search in PBEsol, and corrected for its size", "program": "VASP 6.6.1, with our DFT code for the band gap and the permittivities, and pydefect 0.10.1 for the correction", "known_error": "This sort of defect wasn't checked systematically, but donors' levels deeper than 0.1 eV were 0.3 eV from measured ones on average, and anion vacancies' 0.5 eV."}, "notes": ["Only the nearest neighbours are listed, so longer bonds may be left out.", "The remaining notes are on the crystal's structure and ground state.", "r²SCAN puts Cu's and Ag's filled d levels too high, so such a compound's gap is typically 0.6 to 1.1 eV too narrow, and can close."], "caution": "Some of these results are doubtful; see the notes after them.", "structure": {"cell": {"a": 12.796, "b": 4.627, "c": 13.274, "beta": 98.65}, "sites": [["Ag", "4a", 0, 0, 0], ["Ag", "4e", 0, 0.4918, 0.25], ["Sb", "8f", 0.2451, 0.0244, 0.8722], ["S", "8f", 0.1087, 0.3075, 0.4142], ["S", "8f", 0.1439, 0.1522, 0.699]], "relaxed_in": "r²SCAN", "starting_structure": "a measured one from the Crystallography Open Database"}, "values": {"host_band_gap_eV": 2.12, "stable_charges": null, "transition_levels": [{"charges": "+2/+1", "above_valence_band_eV": null, "below_conduction_band_eV": null}, {"charges": "+1/-1", "above_valence_band_eV": null, "below_conduction_band_eV": null}]}, "ground_state": {"method": "r²SCAN", "program": "our DFT code", "energy_above_hull_meV_per_atom": 0, "magnetic_order": "none"}, "notes_on_the_results": {"notes": ["Charges from +3 to −1 were calculated, in a supercell of 80 atoms whose images lie 12.8 Å apart. There, at one mean-value k-point, away from Γ, VASP relaxed 16 defect structures with PBEsol, and then, with r²SCAN, the best at each charge that the defect held. A relaxation stops, often at its first step in the second functional, once it is predicted to gain under 4 meV more in the first or 8 meV in the second, and that gain is counted. One that runs out of steps may have up to 50 meV left. The size correction (after Kumagai and Oba) uses a static permittivity of 11 to 21 by axis. Of two sites it is on the one that is lowest at a charge of −1, by 0.05 eV in PBEsol. Its other charges were started only there, and on another site its levels may differ.", "VASP then ran HSE06 on four of the defect's structures and on the perfect cell, with the atoms held. Those are the states that were stable in r²SCAN or might become so, and the hybrid hasn't tested any other charge. The valence-band top is the perfect cell's highest level, moved by r²SCAN's step from its k-point to the true top, and the gap of 2.1 eV is HSE06's by our DFT code. These values leave out spin–orbit coupling, which narrows the ground state's gap by 0.03 eV.", "As the Fermi level rises through the gap, the defect's charge seems to go from +2 to +1, then −1. (+2/+1) isn't settled, and came out 0.14 eV above the valence-band top and 1.98 eV below the conduction-band bottom. (+1/−1) isn't settled: at a charge of 0, the search for a trapped hole found only one that has at most a quarter of its orbital on any one atom, and whose depth this method can't give. Such a carrier can still be a small polaron that one atom shares with its neighbours. By r²SCAN or r²SCAN+rVV10, with the self-interaction taken out, most that we examined had over two thirds of their orbital on seven atoms. Whatever that state's energy, the charges +1 and −1 cross 0.68 eV above the valence-band top and 1.44 eV below the conduction-band bottom, so the acceptor level is at least that deep. The charge of +1 may not be stable at all, since the state at a charge of 0 may lie lower.", "Counting from the valence-band top, the study from r²SCAN's energies, in the same gap, has (+3/+2) at 0.04 eV; (+2/+1) at 0.29 eV; (+1/−1) unsettled at 0.72 eV. Not all of that study's levels are settled.", "At a charge of −1, it has 3 Ag at 2.61 to 3.18 Å and 2 Sb at 2.83 to 3.05 Å, where S had 2 Ag at 2.39 to 2.55 Å and 1 Sb at 2.45 Å, and lies 0.3 Å off the site. At a charge of +1, it has 1 S at 2.57 Å, 2 Ag at 2.62 to 2.72 Å and 1 Sb at 2.83 Å, where S had 2 Ag at 2.39 to 2.55 Å and 1 Sb at 2.45 Å, and lies 1.0 Å off the site, and one Sb atom has moved 1.2 Å off its site. At a charge of +2, with one unpaired electron and 39% of the atoms' spin on one Sb, it has 1 S at 2.54 Å, 2 Ag at 2.78 to 2.89 Å and 1 Sb at 2.89 Å, where S had 2 Ag at 2.39 to 2.55 Å and 1 Sb at 2.45 Å, and lies 1.2 Å off the site, and one Sb atom has moved 1.2 Å off its site.", "That near the valence-band top, and at so high a charge, (+2/+1) may not lie in the gap at all, given the error of the correction for the cell's size.", "The remaining notes are on the crystal's structure and ground state.", "Learned potentials relaxed some other structures of this formula and put them higher, and DFT didn't calculate them, so one may still be lower."]}, "run_times": {"this_property": ["Our DFT code, r²SCAN single point (16 atoms, 30 k-points): 12 s on 4 vCPUs (AMD EPYC).", "Our DFT code, HSE06 single point with band energies (16 atoms, 30 k-points, bands at 4 k-points): 2.3 min on 16 vCPUs (AMD EPYC).", "Our DFT code, r²SCAN single point with band energies (16 atoms, 60 k-points, bands at 4 k-points): 20 s on 4 vCPUs (AMD EPYC).", "Our DFT code, r²SCAN DFPT Γ-point phonons, permittivity and Born charges with their ground state (16 atoms, 40 k-points, further k-points of its own for the field's response): 3.3 min on 16 vCPUs (AMD EPYC).", "pydefect, finite-size charge corrections, 26 runs: 2 to 5 s each on 4 vCPUs, summing to 67 s.", "Its runs, timed or not, include those on the perfect crystal, and the semilocal search for the defect's structures."]}}